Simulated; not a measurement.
{"formula": "Cs3Tb2DyS6", "space_group": "C2/m", "property": "point defect", "of": {"defect": "interstitial H"}, "method": {"name": "HSE06 supercell at one k-point, with the atoms held where r²SCAN+rVV10 left them after a search in PBEsol, and corrected for its size", "program": "VASP 6.6.1, with our DFT code for the band gap and the permittivities, and pydefect 0.10.1 for the correction", "known_error": "Hydrogen's levels were 0.09 eV from measured ones on average in eight semiconductors."}, "notes": ["Charges from +1 to −1 were calculated, in a supercell of 48 atoms whose images lie 11.7 Å apart. There, at one mean-value k-point, away from Γ, VASP relaxed twelve defect structures with PBEsol, and then, with r²SCAN+rVV10, the best at each charge that the defect held. A relaxation stops, often at its first step in the second functional, once it is predicted to gain under 4 meV more in the first or 8 meV in the second, and that gain is counted. One that runs out of steps may have up to 50 meV left. The size correction (after Kumagai and Oba) uses a static permittivity of 8.8 to 13.4 by axis.", "Only its likeliest places were calculated, so a lower one may have been missed. Only the nearest neighbours are listed, so longer bonds may be left out.", "The remaining notes are on the crystal's structure and ground state.", "Tb and Dy are calculated as trivalent, with their 4f electrons held in the core, so those moments and levels are left out. Their PAW files are pslibrary's, regenerated with an added f projector that was set by agreement with VASP.", "The gap in r²SCAN+rVV10 is usually too narrow, but the 4f levels that are left out, above all Pr's and Tb's, can really lie inside a wide gap, and make the real one narrower still."], "caution": "Some of these results are doubtful; see the notes after them.", "structure": {"cell": {"a": 7.043, "b": 12.2, "c": 8.36, "beta": 106.31}, "sites": [["Cs", "2a", 0, 0, 0], ["Cs", "4g", 0, 0.3331, 0], ["Tb", "4h", 0, 0.1666, 0.5], ["Dy", "2d", 0, 0.5, 0.5], ["S", "4i", 0.2291, 0, 0.6835], ["S", "8j", 0.2271, 0.334, 0.6833]], "relaxed_in": "r²SCAN+rVV10", "starting_structure": "a calculated one from the Alexandria database"}, "values": {"host_band_gap_eV": 2.99, "stable_charges": [1, -1], "transition_levels": [{"charges": "+1/-1", "above_valence_band_eV": 2.09, "below_conduction_band_eV": 0.9}]}, "ground_state": {"method": "r²SCAN+rVV10", "program": "our DFT code", "energy_above_hull_meV_per_atom": 3, "magnetic_order_without_4f_moments": "none"}, "notes_on_the_results": {"notes": ["VASP then ran HSE06 on four of the defect's structures and on the perfect cell, with the atoms held. Those are the states that were stable in r²SCAN or might become so, and the hybrid hasn't tested any other charge. The valence-band top is the perfect cell's highest level, moved by r²SCAN's step from its k-point to the true top, and the gap of 3.0 eV is HSE06's by our DFT code. The 4f electrons of Tb and Dy are held in the core, so any band edge, level or trapping that they would bring is left out.", "As the Fermi level rises through the gap, the defect's charge goes from +1 to −1. (+1/−1) lies 2.09 eV above the valence-band top and 0.90 eV below the conduction-band bottom. It takes more than one electron at once (negative U), and there the charge 0 lies 0.65 eV higher.", "Counting from the valence-band top, the study from r²SCAN+rVV10's energies, in the same gap, has (+1/−1) at 2.01 eV.", "At a charge of +1, it has 1 S at 1.37 Å. At a charge of −1, it has 1 Tb at 2.11 Å and 3 Cs at 2.72 Å.", "HSE06 often makes so wide a gap too narrow, by a few tenths of an eV or, in the widest, by over 2 eV, so levels may lie further from one edge or both than is given, and one just inside the true gap may be missed."]}, "run_times": {"this_property": ["Our DFT code, r²SCAN single point, 2 runs (12 atoms): 14 s (30 k-points) and 31 s (108 k-points) on 4 vCPUs (Intel Xeon).", "Our DFT code, r²SCAN single point with band energies, 2 runs (12 atoms, 30 k-points): 10 s (bands at 51 k-points) and 17 s (bands at 77 k-points) on 16 vCPUs (Intel Xeon).", "Our DFT code, r²SCAN single point with band energies, 2 runs (12 atoms): 23 s (4×4×4 k-mesh, bands at 4 k-points) and 28 s (30 k-points, bands at 36 k-points) on 4 vCPUs (Intel Xeon).", "Our DFT code, HSE06 single point with band energies (12 atoms, 30 k-points, bands at 3 k-points): 3.1 min on 16 vCPUs (Intel Xeon).", "Our DFT code, r²SCAN DFPT Γ-point phonons, permittivity and Born charges with their ground state (12 atoms, 48 k-points, 4×4×4 k-mesh for the field's response in a reduced basis, 288-point k-mesh for the sum of the electric susceptibility): 9.8 min on 16 vCPUs (Intel Xeon).", "pydefect, finite-size charge corrections, 19 runs: 1 to 2 s each on 4 vCPUs (AMD EPYC), summing to 24 s.", "Its runs, timed or not, include those on the perfect crystal, and the semilocal search for the defect's structures."]}}